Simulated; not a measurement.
{"formula": "BaSiO3", "space_group": "P2_12_12_1", "property": "point defect", "of": {"defect": "O vacancy", "site": ["O", "4a", 0.2408, 0.0762, 0.904]}, "method": {"name": "r²SCAN supercell at one k-point, searched from several starting structures in PBEsol, corrected for its size, and set against HSE06's band edges, with the energies of the states that are stable or nearly so from a larger supercell of 160 atoms", "program": "VASP 6.6.1, with our DFT code for the band edges and the permittivity, and pydefect 0.10.1 for the correction", "known_error": "Seven anion vacancies' levels were 0.6 eV from measured ones on average; formation energies were 0.5 eV off for Schottky and Frenkel pairs, nearly all in halides, and a like calculation of neutral oxygen vacancies was 0.8 eV off; those tests had no larger supercell."}, "notes": ["Only the nearest neighbours are listed, so longer bonds may be left out. An element's sites are numbered in the order in which the structure lists them. HSE06 often makes so wide a gap too narrow, by a few tenths of an eV or, in the widest, by over 2 eV, so levels may lie further from one edge or both than is given, and one just inside the true gap may be missed. The edges' error also passes into the formation energies of charged states, and of those with a shallow or localised carrier.", "The remaining notes are on the crystal's structure and ground state.", "A real form can lie above another if it is made at high pressure or temperature. DFT can also misrank two forms, as r²SCAN puts rutile above anatase, and hcp Co above bcc.", "The gap in r²SCAN is typically 20 to 30% too narrow, by our tests."], "values": {"host_band_gap_eV": 6.38, "stable_charges": [2, 0, -1], "further_charges_may_be_stable": true, "transition_levels": [{"charges": "+2/0", "above_valence_band_eV": 3.6, "below_conduction_band_eV": 2.78}, {"charges": "0/-1", "above_valence_band_eV": 6.09, "below_conduction_band_eV": 0.29}], "formation_energy_with_fermi_level_at_valence_band_top_eV": {"+2": -6.04, "+1": -2.0, "0": 1.15, "-1": 7.24, "-2": 13.98}, "formation_energy_with_fermi_level_in_mid_gap_eV": 0.34, "growth_for_these_energies": {"favours_the_defect": "most", "chemical_potentials_from_elements_at_0_K_eV": {"O": -4.72}, "in_equilibrium_with": ["elemental Si", "solid Ba₂SiO₄ from the Materials Project"]}, "opposite_growth": {"chemical_potentials_from_elements_at_0_K_eV": {"O": -1.1}, "in_equilibrium_with": ["O₂ gas at 1000 K and 1 bar"], "adds_to_formation_energy_eV": 3.62}, "unpaired_electrons": {"+2": 0, "0": 0, "-1": 1}, "capture_of_a_carrier": {"charge_before": 1, "captures": "electron", "zero_phonon_line_eV": 3.23, "relaxation_energy_eV": 1.52, "mean_phonon_energy_meV": 67, "huang_rhys_factor": 22.5, "classical_barrier_to_nonradiative_capture_eV": 0.48, "emission_peak_if_radiative_eV": 1.71, "emission_width_at_300_K_eV": 0.81}}, "structure": {"cell": {"a": 4.589, "b": 5.618, "c": 12.475}, "sites": [["Ba", "4a", 0.229, 0.1867, 0.1426], ["Si", "4a", 0.1759, 0.8004, 0.9266], ["O", "4a", 0.1771, 0.2794, 0.5434], ["O", "4a", 0.2408, 0.0762, 0.904], ["O", "4a", 0.2436, 0.6141, 0.8329]], "relaxed_in": "r²SCAN", "starting_structure": "a calculated one from the Materials Project"}, "ground_state": {"method": "r²SCAN", "program": "our DFT code", "energy_above_hull_meV_per_atom": 15, "magnetic_order": "none"}, "notes_on_the_results": {"notes": ["Charges from +2 to −2 were calculated, in a supercell of 80 atoms whose images lie 10.8 Å apart. There, at one mean-value k-point, away from Γ, VASP relaxed 23 defect structures with PBEsol, and then, with r²SCAN, the best at each charge that the defect held. A relaxation stops, often at its first step in the second functional, once it is predicted to gain under 4 meV more in the first or 8 meV in the second, and that gain is counted. One that runs out of steps may have up to 50 meV left. The size correction (after Kumagai and Oba) uses a static permittivity of 10.3 to 16.2 by axis. Each of three sites of O had its own search through the charges. The numbers here are for the site O2, on which the defect costs least in r²SCAN, to within 0.1 eV, in mid-gap.", "Aligned by the mean electrostatic potential, HSE06's valence-band top lies 0.80 eV below r²SCAN's, and its conduction-band bottom 0.27 eV above r²SCAN's, whose gap is 5.31 eV with the supercell's settings. Unless it is said below, a deep level stays put while those edges move, so its depth changes by that edge's shift.", "With r²SCAN, VASP also relaxed the states that are stable or nearly so in a larger supercell, of 160 atoms whose images lie 14.5 Å apart, and corrected them likewise. That changed their energies by −0.24 eV at +2, −0.05 eV at +1, 0.00 eV at 0 and +0.01 eV at −1. The results include those changes, while the structures, the relaxation that follows a capture and any other state's energy are the first cell's. Counting from the valence-band top, the first cell alone gave (+2/0) at 3.48 eV; (0/−1) at 6.08 eV. A still larger cell might move (+2/0) and the formation energy by up to as much again, either way.", "The level (+2/0) takes more than one electron at once (negative U), and there the charge +1 lies 0.45 eV higher.", "At a charge of +2, one O atom nearby moves 1.1 Å towards the site, and then has 2 Si at 1.70 Å, while 5 other O atoms move 0.6 to 0.8 Å. At a charge of 0, its nearest Si (at first 1.60 Å away) moves about 0.15 Å inwards. At a charge of −1, with one unpaired electron and 76% of the atoms' spin on four Ba, its nearest Si (at first 1.60 Å away) moves about 0.25 Å inwards.", "At a charge of +1 the defect can capture an electron from the conduction-band bottom, which frees 3.23 eV. The atoms then move, by 3.9 amu^½ Å in mass-weighted distance, and give 1.52 eV to phonons, so the emission peaks at 1.71 eV. Of that relaxation, 0.49 eV is the correction for the cell's size, mostly for the ions' polarisation beyond it. The motion and its forces are only those within the cell. By the forces that set off that motion, the phonons' mean energy is 67 meV, and so the Huang–Rhys factor is 23. That makes the band 0.75 eV wide at half its height in the cold, and 0.81 eV at 300 K. The two states' parabolas cross 0.48 eV up, which is the classical barrier to capture without light. Any error in HSE06's gap passes into these energies. This capture is at the level (+1/0), 3.15 eV above the valence-band top and 3.23 eV below the conduction-band bottom. That isn't among the levels above, since the state at a charge of +1 misses being stable by 0.45 eV where it comes nearest. In that state, with one unpaired electron and 64% of the atoms' spin on one Si and one O, its nearest Si (at first 1.60 Å away) moves about 0.05 Å outwards. Stiff modes rule the phonons' mean energy, so the Huang–Rhys factor is a lower bound. In our tests in GaN, this method's emission peaks were 0.15 to 0.9 eV too low.", "The levels on the other sites are only for information, and are from r²SCAN's energies in the first supercell, counted from HSE06's valence-band top. On O3 it costs 0.58 eV more in mid-gap, and has (+2/0) at 3.16 eV. On O1 it costs 0.44 eV more in mid-gap, and has (+2/0) at 2.34 eV. Another site is within 0.1 eV of the cheapest somewhere in the gap, and its donor, acceptor and deepest levels may differ from the reported site's by over 0.25 eV, so the real crystal may have both sites' levels.", "O₂ is taken as no richer than at 1000 K and 1 bar, and all else is at 0 K. With the Fermi level less than 3.02 eV above the valence-band top its energy is below zero, so it would form until it had pushed the Fermi level back.", "The remaining notes are on the crystal's structure and ground state.", "The crystal lies 15 meV per atom above another structure of this formula, one from the Materials Project in space group C2/c."]}, "run_times": {"this_property": ["Our DFT code, r²SCAN single point (20 atoms, 32 k-points): 8 s on 4 vCPUs (AMD EPYC 9R45).", "Our DFT code, HSE06 single point with band energies (20 atoms, 18 k-points, bands at 7 k-points): 71 s on 16 vCPUs (AMD EPYC 9R45).", "Our DFT code, r²SCAN single point with band energies (20 atoms, 64 k-points, bands at 4 k-points): 16 s on 4 vCPUs (Intel Xeon 6975P-C).", "Our DFT code, r²SCAN DFPT Γ-point phonons, permittivity and Born charges with their ground state (20 atoms, 32 k-points, further k-points of its own for the field's response): 47 s on 16 vCPUs (AMD EPYC).", "pydefect, finite-size charge corrections, 28 runs: 2 to 6 s each on 4 vCPUs (AMD EPYC), summing to 1.8 min.", "Its runs, timed or not, include those on the perfect crystal, and any on an element, but not those behind its hull of competing phases."]}}